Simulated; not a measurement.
{"material": "amorphous InGaZnO₄", "defect": "Sb in place of In", "method": "These results are calculated by density functional theory, in the hybrid HSE06 unless a key names another functional. The film is modelled by 6 periodic cells, with no surface, which were chosen from 8 for a low energy and a wide gap. First the learned potential PET-MAD-S 1.6 quenched them from the melt at about 60 K/ps, with springs to keep hot anions from pairing. r²SCAN then aged each by keeping whichever of over 100 local disturbances lowered it, and r²SCAN+rVV10 relaxed it to zero stress. Plain r²SCAN then relaxed its atoms once more. Each site is a random In atom of a cell. The film only relaxes about the defect, and isn't melted or annealed with it, so an impurity that was there during growth may be bonded otherwise. Our plane-wave PAW DFT code relaxed each charge at fixed volume and spin, first in r²SCAN (500 eV) from distorted starts and from the neighbouring charges' structures, and then in HSE06 (450 eV) from the best of those, at the k-point (¼, ¼, ¼), with Γ too for the band edges. Spin–orbit coupling and zero-point motion are left out. Charged cells have Kumagai and Oba's correction, and vertical levels that of Gake et al., both in our own code, with the film's dielectric constants from perturbation theory in r²SCAN, at Γ in one to three of its cells.", "known_error": "In our tests, mostly on vacancies, H and main-group guests in oxides and nitrides, a site's thermodynamic level in HSE06 moved by 0.05 eV in VASP at the same structures (root mean square), by 0.2 in a cell four times as large, and by 0.2 with 60% more starts, which moved a mean of six sites by 0.1. Most hardly moved, and a few by 1 eV or more. Those starts moved HSE06's vertical levels by 0.4 eV, and formation energies in both HSE06 and r²SCAN by 0.2, apart from two sites in Si₃N₄. Where we compared them, HSE06's gaps of such cells lay from about 1.5 eV under measured ones (SiO₂ and AlN) to about 1 over (Nb₂O₅), so whether a level near an edge is in a real film's gap isn't settled.", "check_against_measurements": "In HSE06, eleven vertical levels in amorphous oxides were 0.9 eV from measured absorption, photoemission and detrapping energies (root mean square), which misses our bar of 0.6, though an absorption also has the attraction that these leave out. The error in a change was 1.2 eV, against 2.1 for predicting none. HSE06's thermodynamic levels in two silicate glasses failed against redox potentials in melts: under 80% of pairs were in order, and changes were worse than predicting none. A melt compensates each charge and these cells don't, and the errors follow the defect's charge, by about 1 eV for each unit.", "definitions": "A level is the Fermi level at which two relaxed charges are equal in energy, whatever barrier lies between them. A vertical level keeps the atoms of its first charge, and has no attraction between electron and hole. Each method's edges are its own highest filled and lowest empty levels of the same cell with nothing added. They can be tail states, and they and the film's own traps can lie on the miscoordinated atoms that a fast quench leaves. U is the level at which a charge gains an electron less that at which it loses one. It is given only at sites where every carrier is on or beside the defect, and the spin on the Sb changes in both steps with no bond between anions made or broken, so its mean needn't be the difference of the mean levels. A carrier counts as spread if under about half of it lies in a sphere of 15 atoms' volume. So small a cell can't hold a shallow, hydrogen-like state. A state with no unpaired electron is spin-restricted. Each method has its own state of each charge, which is the lowest that it found, except that one with a spread carrier has to be 0.7 eV lower to count, and one with a carrier trapped elsewhere 0.5 eV. Charges that weren't tried can be lower, as the film itself can trap further carriers. A bond is any contact within 0.45 Å of the covalent radii's sum that no third atom bridges at over 80°. Formation energies have the Fermi level at the method's own valence edge, and exchange atoms with rhombohedral Sb and tetragonal In. They leave out what the glass itself gained, where undoing the defect shows a gain. If the Sb held all the change, its formal valence would be the charge plus 3. An atom's spin or share is that in its Voronoi cell.", "charges_tried": ["+2", "+1", "0", "−1"], "site": "4 of 6", "place_angstrom": [9.12, 5.59, 3.28], "bonds_of_the_In_that_was_there_in_r2scan": "O at 2.03, O at 2.12, O at 2.12, O at 2.13, O at 2.24, O at 2.45 Å", "the_host_cells_atoms_by_number_of_bonds_in_r2scan": {"Ga": {"4": 9, "5": 5, "6": 1}, "In": {"5": 5, "6": 10}, "O": {"3": 24, "4": 36}, "Zn": {"4": 11, "5": 4}}, "structure_before_relaxing_made_from_the_r2scan_host": {"lattice_angstrom": [[10.903, -0.011, -0.027], [-0.012, 10.698, -0.102], [-0.027, -0.1, 10.955]], "positions_angstrom": {"Ga1": [5.69, 5.49, 4.15], "Ga2": [9.83, 1.01, 4.79], "Ga3": [9.52, 4.23, 11.1], "Ga4": [4.11, -0.54, 3.29], "Ga5": [3.78, 9.61, 0.17], "Ga6": [2.34, 6.7, 9.95], "Ga7": [9.78, 8.36, 5.24], "Ga8": [8.16, 7.44, -0.08], "Ga9": [10.02, 4.22, 5.88], "Ga10": [1.46, 1.82, 6.13], "Ga11": [1.55, 4.39, 7.52], "Ga12": [-0.01, 6.71, 0.47], "Ga13": [7.14, 2.9, 5.71], "Ga14": [5.01, 8.21, 5.47], "Ga15": [5.27, 1.11, 8.09], "In16": [8.59, 1.51, 8.51], "In17": [2.72, 9.09, 8.07], "In18": [6.26, 4.55, 12.26], "In19": [7.21, 10.22, 10.59], "In20": [3.75, 6.66, 1.92], "In21": [1.58, 0.93, 1.96], "In22": [7.14, 10.53, 5.3], "In23": [9.68, 1.56, 0.81], "In24": [7.26, 4.57, 8.95], "In25": [11.16, 9.44, 10.3], "In26": [0.88, 8.36, 2.6], "In27": [4.13, 5.8, 7.1], "In28": [4.2, 4.17, -1.23], "In29": [3.87, 2.98, 3.33], "O30": [9.85, 7.59, 10.16], "O31": [3.21, 2.49, 10.66], "O32": [10.76, 5.06, 7.33], "O33": [8.02, 0.63, 1.49], "O34": [9.54, 3.87, 1.92], "O35": [7.96, 1.67, 4.49], "O36": [6.08, 3.6, 10.45], "O37": [9.01, 0.54, 6.68], "O38": [3.69, 0.23, 8.37], "O39": [5.23, 7.38, 3.78], "O40": [9.3, 10.7, 9.89], "O41": [10.69, 9.85, 1.39], "O42": [1.63, 2.57, 7.81], "O43": [3.7, 7.79, 6.78], "O44": [4.45, 4.93, 2.85], "O45": [3.91, 9.66, 4.97], "O46": [2.21, 10.51, 0.02], "O47": [7.72, 8.63, 1.25], "O48": [5.56, 3.63, 4.93], "O49": [2.52, 4.99, 6.0], "O50": [9.61, 8.48, 7.1], "O51": [2.04, 9.99, 3.12], "O52": [8.32, 4.37, 5.25], "O53": [5.74, 2.71, 2.07], "O54": [2.07, 6.73, 3.03], "O55": [0.3, 5.04, -0.19], "O56": [-0.04, 4.95, 4.36], "O57": [3.71, 8.11, 9.82], "O58": [3.05, 5.4, 11.16], "O59": [10.59, 1.43, 3.07], "O60": [8.25, 6.23, 7.98], "O61": [0.65, 8.06, 4.85], "O62": [8.11, 5.48, 10.88], "O63": [6.79, 0.59, 8.94], "O64": [1.24, 7.59, 8.7], "O65": [5.65, 6.68, 0.85], "O66": [0.68, 2.01, 0.3], "O67": [3.73, 1.06, 2.41], "O68": [1.96, 3.17, 2.44], "O69": [5.79, 6.15, 5.9], "O70": [6.55, 8.85, 6.33], "O71": [7.79, 3.18, 7.49], "O72": [5.41, 5.67, 8.77], "O73": [10.7, 2.55, 5.58], "O74": [2.7, 5.26, 8.66], "O75": [1.02, 10.36, 8.58], "O76": [4.71, 2.93, 8.02], "O77": [8.9, 2.84, 10.13], "O78": [7.13, 5.43, 2.98], "O79": [0.73, 0.15, 5.84], "O80": [7.06, 8.27, 9.62], "O81": [9.15, 9.87, 4.26], "O82": [2.93, 2.13, 5.09], "O83": [6.08, 10.27, 3.39], "O84": [8.66, 7.05, 4.75], "O85": [10.09, 7.01, 2.05], "O86": [5.94, 1.32, 6.31], "O87": [4.17, 8.82, 1.79], "O88": [1.47, 7.77, 0.44], "O89": [5.23, 10.69, 0.02], "Zn90": [7.69, 8.19, 7.76], "Zn91": [10.29, 6.86, 8.16], "Zn92": [1.55, 6.1, 4.72], "Zn93": [0.2, 3.35, 3.21], "Zn94": [1.78, 3.77, 0.58], "Zn95": [10.51, 10.23, 7.29], "Zn96": [5.43, 7.18, 9.97], "Zn97": [4.33, 2.7, 6.2], "Zn98": [8.96, 9.74, 2.29], "Zn99": [1.98, 9.57, 5.04], "Zn100": [7.74, 6.07, 6.13], "Zn101": [6.83, 1.35, 2.84], "Zn102": [2.18, 1.23, 9.48], "Zn103": [4.72, 1.74, 0.7], "Zn104": [6.16, 8.3, 2.34], "Sb105": [9.12, 5.59, 3.28]}}, "gap_in_hse06_ev": 2.78, "gap_in_r2scan_ev": 1.63, "levels": [{"charges": "+2/+1", "above_valence_edge_in_hse06_ev": 3.15, "below_conduction_edge_in_hse06_ev": -0.36, "above_valence_edge_in_r2scan_ev": 2.21, "notes_on_hse06": ["Here it lies above the conduction edge, so charge +1 is at best metastable."]}, {"charges": "+1/0", "above_valence_edge_in_hse06_ev": 1.92, "below_conduction_edge_in_hse06_ev": 0.86, "above_valence_edge_in_r2scan_ev": 1.16}, {"charges": "0/−1", "above_valence_edge_in_hse06_ev": 3.55, "below_conduction_edge_in_hse06_ev": -0.77, "notes_on_hse06": ["Here it lies above the conduction edge, so charge −1 is at best metastable.", "Here a carrier lies mainly on the film's atoms beyond the defect's first neighbours at charge −1, in a trap that the film has anyway or that the defect made."]}, {"charges": "+2/0", "above_valence_edge_in_hse06_ev": 2.53, "below_conduction_edge_in_hse06_ev": 0.25, "above_valence_edge_in_r2scan_ev": 1.68}], "vertical_levels": [{"from_charge": "+1", "to_charge": "+2", "above_valence_edge_in_hse06_ev": 1.32, "below_conduction_edge_in_hse06_ev": 1.47}, {"from_charge": "+1", "to_charge": "0", "above_valence_edge_in_hse06_ev": 3.19, "below_conduction_edge_in_hse06_ev": -0.4, "notes_on_hse06": ["Here it lies within the conduction band."]}, {"from_charge": "0", "to_charge": "+1", "above_valence_edge_in_hse06_ev": 0.48, "below_conduction_edge_in_hse06_ev": 2.31}], "u_by_charge_in_hse06_ev": {"+1": -1.23}, "states_in_hse06": [{"charge": "+2", "unpaired_electrons": 0, "lowest_of_the_charges_tried_at_fermi_levels": "below 2.53 eV", "formation_energy_in_r2scan_ev": -2.05, "correction_included_in_hse06_ev": 0.57, "bonds_of_the_added_Sb": "O at 1.94, O at 1.94, O at 1.97, O at 1.99, O at 1.99, O at 2.16 Å", "unpaired_electrons_tried_in_either_method": [0], "starts": {"HSE06": 1, "r²SCAN": 7}, "largest_force_ev_per_angstrom": 0.017, "relaxed_positions_of_atoms_that_moved_over_0.15_angstrom": {"Ga3": [9.43, 4.11, 11.22], "Ga9": [9.71, 4.0, 6.28], "Ga12": [-0.09, 6.6, 0.59], "In23": [9.79, 1.27, 0.69], "In25": [11.2, 9.27, 10.27], "O30": [9.81, 7.46, 10.23], "O34": [9.42, 4.03, 2.14], "O40": [9.32, 10.57, 9.82], "O52": [8.32, 4.44, 5.11], "O55": [0.22, 4.93, -0.01], "O71": [8.12, 3.27, 7.35], "O77": [8.93, 2.69, 10.25], "O85": [9.95, 6.84, 2.19], "Zn93": [0.23, 3.3, 3.37], "Sb105": [9.11, 5.52, 3.42]}}, {"charge": "+1", "unpaired_electrons": 1, "carriers": "on or beside the defect", "formation_energy_in_r2scan_ev": 0.16, "correction_included_in_hse06_ev": 0.15, "bonds_of_the_added_Sb": "O at 1.98, O at 2.03, O at 2.04, O at 2.10, O at 2.15 Å", "atoms_with_most_spin": [{"atom": "Sb105", "spin": 0.31}, {"atom": "O56", "spin": 0.15, "from_the_added_atom_angstrom": 2.0, "bonds": "Zn at 1.96, Zn at 1.98, Sb at 2.04 Å"}, {"atom": "O85", "spin": 0.12, "from_the_added_atom_angstrom": 2.1, "bonds": "Ga at 1.84, Sb at 2.15, In at 2.30 Å"}, {"atom": "O34", "spin": 0.11, "from_the_added_atom_angstrom": 2.6, "bonds": "Ga at 1.83, In at 2.08, In at 2.48 Å"}], "unpaired_electrons_tried_in_either_method": [1], "starts": {"HSE06": 1, "r²SCAN": 12}, "largest_force_ev_per_angstrom": 0.035, "relaxed_positions_of_atoms_that_moved_over_0.15_angstrom": {"Ga2": [9.8, 0.96, 4.98], "Ga3": [9.46, 4.12, 10.91], "Ga9": [9.56, 3.98, 6.42], "Ga10": [1.3, 1.72, 6.48], "Ga13": [6.97, 2.77, 5.54], "Ga15": [5.19, 1.22, 7.92], "In18": [6.56, 4.52, 12.22], "In21": [1.76, 1.0, 1.96], "In23": [9.73, 1.8, 1.67], "In25": [11.1, 9.54, 10.41], "In29": [4.14, 2.96, 3.13], "O33": [8.15, 0.55, 1.43], "O34": [8.86, 3.68, 1.59], "O37": [8.9, 0.43, 6.68], "O40": [9.24, 10.52, 9.51], "O42": [1.61, 2.64, 8.01], "O44": [4.65, 4.92, 2.7], "O48": [5.42, 3.57, 4.82], "O52": [8.36, 4.41, 5.07], "O53": [5.94, 2.68, 1.97], "O55": [0.24, 5.0, 0.03], "O59": [10.77, 1.55, 3.45], "O63": [6.64, 0.87, 9.0], "O66": [0.51, 2.06, 0.58], "O67": [3.88, 1.03, 2.45], "O68": [2.15, 3.17, 2.5], "O70": [6.59, 8.74, 6.24], "O71": [7.87, 3.24, 7.16], "O73": [10.54, 2.51, 5.94], "O76": [4.64, 3.04, 7.86], "O77": [8.92, 3.23, 9.47], "O78": [7.27, 5.58, 3.0], "O79": [0.63, 0.08, 6.03], "O82": [2.47, 2.28, 5.16], "O84": [8.86, 6.93, 4.71], "O85": [10.12, 6.97, 2.23], "Zn93": [0.95, 3.19, 4.04], "Zn95": [10.34, 10.13, 7.55], "Zn97": [3.9, 3.13, 6.1], "Zn101": [6.8, 1.14, 2.71], "Zn103": [5.04, 1.9, 0.38], "Sb105": [9.24, 5.45, 3.46]}}, {"charge": "0", "unpaired_electrons": 0, "carriers": "on or beside the defect", "lowest_of_the_charges_tried_at_fermi_levels": "above 2.53 eV", "formation_energy_in_r2scan_ev": 1.31, "bonds_of_the_added_Sb": "O at 1.99, O at 2.01, O at 2.07, O at 2.43 Å", "unpaired_electrons_tried_in_either_method": [0, 2], "starts": {"HSE06": 2, "r²SCAN": 33}, "largest_force_ev_per_angstrom": 0.03, "relaxed_positions_of_atoms_that_moved_over_0.15_angstrom": {"Ga2": [9.69, 0.85, 5.06], "Ga3": [9.48, 4.09, 10.94], "Ga5": [3.92, 9.78, 0.16], "Ga6": [2.31, 6.95, 10.05], "Ga9": [10.02, 4.1, 6.2], "Ga10": [1.1, 1.52, 6.95], "Ga11": [1.57, 4.52, 7.68], "Ga12": [-0.15, 6.82, 0.66], "Ga13": [6.8, 2.69, 5.6], "Ga14": [4.86, 8.26, 5.43], "Ga15": [5.32, 1.34, 8.03], "In16": [8.64, 1.69, 8.21], "In17": [2.81, 9.28, 8.09], "In18": [6.64, 4.47, 12.27], "In19": [7.43, 10.31, 10.42], "In21": [1.76, 0.99, 1.82], "In22": [7.03, 10.42, 5.26], "In23": [9.76, 1.71, 1.71], "In26": [1.11, 8.33, 2.7], "In27": [4.22, 5.9, 7.2], "In28": [4.11, 4.33, -1.15], "In29": [4.2, 2.91, 3.07], "O31": [3.29, 2.62, 10.85], "O32": [10.8, 5.2, 7.48], "O33": [8.17, 0.49, 1.4], "O34": [8.72, 3.5, 1.46], "O35": [7.8, 1.56, 4.45], "O37": [8.68, 0.28, 6.65], "O38": [3.89, 0.31, 8.55], "O40": [9.44, 10.53, 9.4], "O41": [10.78, 10.24, 1.33], "O42": [1.63, 2.8, 8.24], "O44": [4.69, 4.89, 2.66], "O46": [2.29, 10.62, -0.11], "O48": [5.27, 3.5, 4.85], "O49": [2.69, 4.92, 6.16], "O50": [9.56, 8.34, 7.05], "O52": [8.5, 4.3, 5.15], "O53": [5.98, 2.61, 1.99], "O54": [2.19, 6.63, 3.12], "O55": [0.18, 5.09, 0.25], "O56": [0.24, 4.62, 4.81], "O59": [10.56, 1.68, 3.64], "O63": [6.84, 1.0, 9.04], "O64": [1.22, 8.08, 8.9], "O66": [0.53, 2.26, 0.66], "O68": [2.18, 3.12, 2.65], "O69": [5.81, 5.94, 5.89], "O70": [6.46, 8.72, 6.23], "O71": [7.45, 3.23, 7.23], "O73": [10.27, 2.33, 6.59], "O74": [2.65, 5.59, 8.73], "O75": [1.2, 10.8, 8.23], "O76": [4.55, 3.08, 7.97], "O77": [9.0, 3.35, 9.38], "O78": [7.25, 5.46, 3.13], "O79": [0.34, 0.03, 5.93], "O81": [9.1, 9.73, 4.2], "O82": [2.25, 2.03, 5.56], "O83": [6.02, 10.1, 3.37], "O84": [8.9, 6.81, 4.81], "O85": [10.13, 7.48, 2.22], "O86": [5.77, 1.19, 6.24], "O88": [1.39, 7.85, 0.55], "O89": [5.44, 10.74, 0.08], "Zn91": [10.13, 6.87, 8.27], "Zn93": [1.09, 2.94, 4.23], "Zn94": [1.74, 3.89, 0.85], "Zn95": [10.25, 10.06, 7.56], "Zn97": [3.77, 3.0, 6.19], "Zn98": [9.17, 9.43, 2.2], "Zn99": [1.83, 9.87, 5.05], "Zn100": [7.72, 5.91, 6.12], "Zn101": [6.83, 1.05, 2.68], "Zn102": [2.44, 1.4, 9.53], "Zn103": [5.18, 1.95, 0.3], "Sb105": [9.22, 5.34, 3.51]}}, {"charge": "−1", "unpaired_electrons": 1, "carriers": "some trapped elsewhere in the film", "correction_included_in_hse06_ev": 0.05, "bonds_of_the_added_Sb": "O at 1.99, O at 2.01, O at 2.06, O at 2.42 Å", "shortest_new_or_shortened_unbridged_contacts_between_the_films_cations": ["In17–Zn99 at 2.95 Å"], "atoms_with_most_spin": [{"atom": "In17", "spin": 0.25, "from_the_added_atom_angstrom": 7.4, "bonds": "O at 2.13, O at 2.17, O at 2.23, O at 2.37, O at 2.37, Zn at 2.95 Å"}, {"atom": "Zn99", "spin": 0.11, "from_the_added_atom_angstrom": 5.9, "bonds": "O at 1.94, O at 1.99, O at 2.00, O at 2.15, In at 2.95 Å"}], "other_minima": [{"uncorrected_energy_over_this_in_hse06_ev": 0.1, "unpaired_electrons": 1, "carriers": "some spread over the cell"}], "unpaired_electrons_tried_in_either_method": [1], "starts": {"HSE06": 5, "r²SCAN": 31}, "largest_force_ev_per_angstrom": 0.04, "relaxed_positions_of_atoms_that_moved_over_0.15_angstrom": {"Ga2": [9.67, 0.86, 5.08], "Ga3": [9.5, 4.12, 10.94], "Ga5": [3.89, 9.78, 0.13], "Ga6": [2.3, 6.98, 10.04], "Ga9": [10.03, 4.12, 6.23], "Ga10": [1.05, 1.52, 7.02], "Ga11": [1.58, 4.54, 7.7], "Ga12": [-0.15, 6.89, 0.67], "Ga13": [6.76, 2.69, 5.63], "Ga15": [5.26, 1.35, 8.06], "In16": [8.6, 1.7, 8.24], "In17": [2.74, 9.3, 7.94], "In18": [6.65, 4.46, 12.26], "In19": [7.4, 10.32, 10.44], "In21": [1.74, 0.99, 1.87], "In22": [7.0, 10.42, 5.27], "In23": [9.76, 1.72, 1.7], "In25": [11.19, 9.65, 10.28], "In26": [1.16, 8.32, 2.74], "In27": [4.26, 5.82, 7.19], "In28": [4.1, 4.35, -1.14], "In29": [4.2, 2.93, 3.05], "O31": [3.3, 2.65, 10.88], "O32": [10.81, 5.23, 7.49], "O33": [8.15, 0.51, 1.42], "O34": [8.73, 3.51, 1.45], "O35": [7.77, 1.58, 4.47], "O37": [8.64, 0.3, 6.66], "O38": [3.83, 0.34, 8.61], "O40": [9.34, 10.57, 9.42], "O41": [10.76, 10.32, 1.31], "O42": [1.62, 2.82, 8.28], "O44": [4.72, 4.89, 2.63], "O46": [2.28, 10.66, -0.05], "O48": [5.24, 3.49, 4.84], "O49": [2.68, 4.88, 6.16], "O51": [1.97, 10.12, 3.19], "O52": [8.53, 4.32, 5.15], "O53": [5.98, 2.61, 1.98], "O54": [2.24, 6.62, 3.15], "O55": [0.18, 5.14, 0.27], "O56": [0.25, 4.63, 4.83], "O57": [3.72, 8.26, 9.83], "O58": [2.97, 5.55, 11.21], "O59": [10.53, 1.71, 3.65], "O63": [6.78, 1.04, 9.07], "O64": [1.16, 8.06, 8.91], "O66": [0.54, 2.3, 0.68], "O68": [2.18, 3.15, 2.69], "O69": [5.86, 5.89, 5.87], "O70": [6.5, 8.69, 6.21], "O71": [7.44, 3.25, 7.24], "O73": [10.24, 2.35, 6.62], "O74": [2.67, 5.6, 8.73], "O75": [1.03, 10.87, 8.38], "O76": [4.53, 3.13, 7.96], "O77": [9.0, 3.37, 9.39], "O78": [7.28, 5.44, 3.11], "O79": [0.31, 0.04, 5.97], "O82": [2.21, 2.0, 5.61], "O83": [6.03, 10.11, 3.36], "O84": [8.91, 6.84, 4.79], "O85": [10.16, 7.53, 2.24], "O86": [5.74, 1.19, 6.28], "O88": [1.41, 7.89, 0.57], "O89": [5.43, 10.74, 0.11], "Zn91": [10.22, 6.94, 8.29], "Zn92": [1.6, 6.07, 4.87], "Zn93": [1.08, 2.93, 4.27], "Zn94": [1.75, 3.92, 0.88], "Zn95": [10.19, 10.09, 7.57], "Zn97": [3.73, 2.98, 6.19], "Zn98": [9.19, 9.45, 2.2], "Zn99": [1.87, 9.85, 5.17], "Zn101": [6.83, 1.06, 2.69], "Zn102": [2.39, 1.42, 9.59], "Zn103": [5.19, 1.95, 0.28], "Sb105": [9.25, 5.35, 3.52]}}]}